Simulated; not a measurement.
{"formula": "Mg4NiRh5", "space_group": "P4/mmm", "property": "optical response and colour of a metal", "method": {"name": "r²SCAN", "program": "dft", "known_error": "In our tests on 21 metals, its reflectance near 633 nm missed the measured one by 4 percentage points in the median, but by 19 to 28 in copper, TiN and AuAl₂, and in an earlier test by 38 in VN."}, "notes": ["The spectrum is that of independent particles, without local fields or spin–orbit coupling. The free electrons' damping isn't calculated, but taken as 0.1 eV. The transitions between bands are smeared by 0.1 eV, and their lifetimes, which would smooth peaks and dips, are left out.", "A reflectance is a flat surface's at normal incidence, and the colour is that of its mirror reflection in daylight. They and ε are means over polarisations. The film is free-standing and has that mean ε, and the sunlight is AM1.5G. The sphere is far smaller than the wavelength, and a value for a range is a mean over photon energy.", "These are the figures of the magnetic order that is given, and can change much with that order. The plasma energy and colour can be far off if the moments are false.", "The lowest plasmon is taken as the first energy at which ε₁ rises through zero with an ε₂ under 2, or under 5 if that zero is sharp. The strongest peak of energy loss can lie far higher. Over 8 eV ε₁ often grazes zero, so the plasmon can be many eV wide, and another zero could have counted. Its energy hasn't been tested against measurement.", "The remaining notes are on the crystal's structure and ground state.", "r²SCAN can give a metal moments that are too large, or that the real one lacks, and can choose the wrong order."], "caution": "The crystal's structure or ground state is in some doubt; see the notes after the results.", "structure": {"cell": {"a": 3.062, "c": 15.259}, "sites": [["Mg", "2g", 0, 0, 0.1945], ["Mg", "2g", 0, 0, 0.398], ["Ni", "1a", 0, 0, 0], ["Rh", "1d", 0.5, 0.5, 0.5], ["Rh", "2h", 0.5, 0.5, 0.0891], ["Rh", "2h", 0.5, 0.5, 0.2954]], "relaxed_in": "r²SCAN", "starting_structure": "a calculated one from the Alexandria database"}, "values": {"unscreened_plasma_energy_of_free_electrons_eV": 5.67, "least_unscreened_plasma_energy_over_polarisations_eV": 4.33, "polarisation_of_plasmon_and_onset": "across c", "lowest_plasmon_eV": 14.95, "interband_onset_eV": null, "reflectance_percent": {"450 nm": 58, "550 nm": 60, "633 nm": 61, "650 nm": 61}, "permittivity_at_633_nm": {"ε1": -7.3, "ε2": 17}, "interband_ε2": {"0.5 eV": 69, "0.75 eV": 55, "1 eV": 28, "1.25 eV": 20, "1.5 eV": 18, "2 eV": 17, "3 eV": 10, "5 eV": 5.3}, "plasmonic_quality_−ε1/ε2_at_633_nm": 0.43, "colour_CIELAB": {"L*": 82, "a*": 0, "b*": 2, "C*": 2}, "sunlight_absorbed_by_an_opaque_piece_percent": 32, "daylight_through_a_10_nm_film_percent": 27, "width_of_hyperbolic_range_eV": 0.0, "absorption_of_a_small_sphere_in_water_um2_per_um3": {"400 to 700 nm": 19, "700 to 1350 nm": 5.0}, "mean_interband_ε2_from_800_to_2500_nm": 35}, "ground_state": {"method": "r²SCAN", "program": "dft", "energy_above_hull_meV_per_atom": 32, "magnetic_order": "ferromagnetic", "kind_of_order_is_decided_in_this_method": false}, "notes_on_the_results": {"notes": ["The free electrons' plasma energy is 5.67 eV (6.2 across c and 4.3 along c). The plasmon is given for light polarised across c, where the crystal conducts best. That polarisation's ε₁ first rises through zero at 7.29 eV, but with an ε₂ of 2.3 that is too damped to count as a plasmon. With such a loss a zero counts only if its width is under a fifth of its energy, and this one's width is 4.02 eV. The lowest zero that is sharp, or has little loss, is the plasmon at 14.95 eV.", "For light polarised across c, the ε₂ of the transitions between bands is already over 1 at 0.3 eV, the lowest energy that is looked at, so no onset is given. A clear window, in which it stays under 1 just above the plasmon, is looked for only where the plasmon lies under 5 eV.", "At 633 nm, depending on the polarisation, it reflects 62% across c and 58% along c, a contrast of 4 points.", "The absorption of a small sphere of it in water has no strong, clear peak between 0.5 and 5 eV, but rises to 77 μm² per μm³ by 5 eV. The sphere's plasmon needs ε₁ near −3.5 and a small ε₂.", "The remaining notes are on the crystal's structure and ground state.", "The magnetic order is undecided, since the lowest states are too close to rank with confidence."]}, "run_times": {"this_property": ["r²SCAN single point with independent-particle optics (10 atoms, 676 k-points, 338-point k-mesh for the optics, 150 bands, k·p interpolation between the k-points, spin-polarised): 62 s on 16 vCPUs (AMD EPYC)."]}}